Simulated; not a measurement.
{"material": "amorphous SiO₂/largely crystalline HfO₂ with an oxide layer of 75% Dy and 25% Ba", "family": "dipole layers between amorphous silica and largely crystalline hafnia", "design": {"dopant": "Dy", "codopant": "Ba", "share": 25}, "added_cations_1e14_per_cm2": {"Ba": 1.81, "Dy": 5.44}, "method": "Learned potentials made this structure. NEP89 quenched the two films, and PET-MAD relaxed them, and then, with every mass set to 25 u, melted the middle of the stack at 5000 K, held it at 3200 K for 4.5 ps, cooled it to 1400 K in 9 ps and then to 100 K, and relaxed it. r²SCAN in our DFT code at 500 eV (PAW, Γ point, dipole correction) then relaxed it for up to 12 steps, towards 0.12 eV/Å. Atoms tagged 0 stayed where the potentials put them, and those tagged 2 moved as one body. The undoped stacks' and crystalline oxides' values were calculated beforehand in our DFT code, with the same PAW files. A threshold shift is the vacuum step of a blank, which is the same stack with a layer of HfO₂, less this stack's. The learned potential is poor for open 4f shells, so it melted Y in place of Dy, and only the DFT relaxation tells the two apart. There Dy is trivalent, with its 4f electrons held in the core, so their levels are left out of the gap.", "check_against_measurements": "This method missed its check: for six elements, differences between mean shifts were 0.32 V off, where 0.25 was allowed and predicting no change gives 0.44. That supports a large change's direction, and not its size. The other quantities are unchecked. No measured shift was compared for Ba. Measured with Dy alone, in other stacks: about −0.25 V from a 1 nm cap, of which an unknown share reached the interface (Van Elshocht et al., Journal of Vacuum Science and Technology B 27, 209, 2009).", "limits": "There is no silicon channel, gate metal or fixed charge, and the layer was put at the interface by hand. The potentials have no explicit long-range electrostatics. PET-MAD's energies favour large dipoles more than r²SCAN's do, so it probably exaggerates differences between layers. The slab's free faces can set its gap. The melt's height is fixed by an assumed volume for each oxide, which the added thickness mostly repeats.", "note": "This is one small glass. Its step scatters from glass to glass by 0.6 to 1.2 V, depending on the layer, so only the mean of many is a prediction. A state's shares are as our DFT code divides it among the atoms, and another division would give other shares.", "caution": "Some of these results are doubtful; see the notes after them.", "zero_of_the_shifts": "The blank only adds HfO₂ to HfO₂, which should shift nothing, yet its vacuum step lies 0.26 ± 0.05 V from that of the stack with no layer, for an unknown cause. So the zero of these shifts is unsure by about that much, and those from the blank were mostly more negative than the measured ones.", "threshold_shift_of_all_cells_V": {"mean": -0.667, "standard_error": 0.075, "cells": 128, "mean_from_the_stack_with_no_layer": -0.402}, "r2SCAN": {"vacuum_step_hafnia_less_silica_eV": -0.84, "slab_gap_eV": 3.731, "highest_filled_state_shares": {"O": 0.95, "Si": 0.0, "Hf": 0.02, "Dy": 0.02, "Ba": 0.0}, "lowest_empty_state_shares": {"O": 0.43, "Si": 0.01, "Hf": 0.51, "Dy": 0.03, "Ba": 0.02}, "threshold_shift_V": -1.159, "largest_force_left_eV_per_angstrom": 0.197, "dopants": {"Ba": {"effective_coordination_number": 4.6, "oxygen_bond_angstrom": 2.687, "share_of_its_oxygens_on_Si": 0.55, "share_of_its_oxygens_on_Hf": 0.55}, "Dy": {"effective_coordination_number": 5.47, "oxygen_bond_angstrom": 2.259, "share_of_its_oxygens_on_Si": 0.46, "share_of_its_oxygens_on_Hf": 0.54}}, "Si_O_Si_bridges": 43, "oxygens_on_one_Si": 10, "O_O_bonds": 0}, "HSE06_on_that_structure": {"vacuum_step_hafnia_less_silica_eV": -0.952, "slab_gap_eV": 4.738}, "structure_from_the_learned_potentials": {"cell_angstrom": [10.5, 10.5, 29.0], "elements": "O O O O Si O O Si O O O Si O O Si O O Si O O O O O O O O O O Si O Si O Si O O Si O Si O O O O Si O Si O O Si O O Si Si Si O O Si O O O O O Si Si O Si Si O Si Si Si O O O O O O O O O O O Hf Hf O Hf Hf O O O O O O O O O O O O O Hf O Hf O Hf O O O Hf O O O O Hf O O O O O Hf O Hf O Hf Hf Hf Hf Hf Hf Hf Hf O O O Hf Hf O O Hf O O O Hf O Hf O O O Dy O O Dy O O O Dy Ba Dy Dy O O Ba Dy O", "tags": "1011110101001111001100110100100110001000100101010101011100000001010010011121111122212121112221212222221212111222111122121121111121221222222211121111111111111111111", "positions_angstrom": [[1.187, 1.998, 9.692], [8.316, 8.392, 5.304], [2.95, 3.634, 10.909], [0.479, 0.684, 13.938], [2.496, 2.116, 10.666], [9.058, 4.906, 12.141], [6.318, 6.711, 5.126], [6.218, 1.732, 16.324], [1.421, 1.264, 5.379], [6.128, 0.874, 10.365], [6.534, 1.057, 5.804], [5.37, 5.598, 5.817], [1.993, 1.284, 11.992], [4.31, 5.381, 9.567], [8.768, 9.266, 11.403], [10.212, 2.538, 12.138], [9.181, 1.003, 5.446], [1.27, 0.757, 8.676], [7.563, 9.664, 12.353], [7.669, 2.617, 11.753], [0.269, 9.429, 5.58], [5.67, 9.144, 5.612], [4.329, 9.48, 10.1], [3.128, 7.523, 8.788], [2.613, 5.385, 7.42], [5.648, 3.459, 10.402], [7.86, 4.992, 7.982], [8.038, 2.604, 7.162], [4.4, 4.393, 10.805], [3.978, 0.631, 5.58], [2.709, 4.539, 6.036], [9.508, 6.177, 9.903], [2.874, 8.66, 9.953], [3.137, 3.019, 6.333], [5.168, 0.045, 7.878], [8.206, 8.943, 8.204], [1.7, 9.809, 9.484], [0.126, 0.5, 5.963], [1.202, 4.577, 5.444], [2.591, 0.856, 7.749], [8.354, 2.154, 19.113], [9.595, 8.329, 7.626], [6.825, 8.054, 5.887], [4.646, 5.193, 12.179], [2.78, 1.459, 6.248], [3.75, 1.455, 9.903], [8.992, 4.563, 5.642], [9.815, 6.308, 11.497], [10.44, 6.802, 5.652], [5.211, 2.124, 12.637], [10.389, 5.257, 6.124], [0.352, 1.012, 12.388], [3.793, 6.082, 8.261], [10.016, 10.395, 11.527], [9.244, 3.639, 9.821], [6.149, 2.231, 11.321], [3.939, 5.173, 5.148], [8.042, 10.459, 7.639], [7.034, 8.044, 7.516], [0.086, 0.824, 7.575], [4.993, 6.322, 7.218], [9.786, 8.22, 6.01], [7.77, 4.099, 6.632], [8.309, 9.064, 9.818], [9.235, 4.966, 8.851], [4.858, 0.358, 9.442], [6.305, 4.276, 5.974], [5.329, 0.082, 6.255], [9.035, 3.403, 11.414], [7.97, 1.132, 6.527], [10.423, 5.112, 7.759], [2.761, 8.015, 11.433], [5.565, 2.151, 17.836], [4.739, 5.338, 17.846], [5.662, 7.051, 23.82], [5.222, 8.458, 18.102], [4.531, 3.519, 20.085], [2.128, 5.125, 17.655], [4.396, 9.96, 20.12], [4.312, 7.083, 20.255], [8.424, 1.8, 22.058], [1.704, 8.797, 23.447], [4.291, 0.048, 22.347], [2.271, 2.093, 16.266], [9.538, 3.55, 22.347], [5.408, 5.441, 19.691], [5.703, 5.294, 21.864], [9.816, 3.868, 20.256], [4.147, 4.052, 15.625], [1.864, 6.266, 15.101], [8.104, 7.046, 23.873], [2.852, 0.048, 23.871], [3.176, 5.298, 22.059], [1.787, 9.755, 19.242], [0.411, 7.05, 23.819], [7.68, 5.536, 17.675], [5.662, 3.547, 23.822], [0.454, 8.796, 21.862], [2.852, 3.547, 23.875], [1.704, 5.297, 23.446], [8.103, 0.047, 23.871], [6.956, 8.796, 23.448], [2.289, 4.08, 13.565], [1.705, 1.795, 23.447], [6.914, 3.106, 15.715], [0.453, 5.298, 21.86], [9.74, 0.027, 20.201], [0.184, 8.685, 19.554], [9.657, 6.967, 20.292], [3.175, 1.799, 22.058], [8.426, 8.797, 22.058], [8.424, 5.299, 22.057], [3.62, 6.082, 16.289], [6.854, 0.289, 19.766], [10.198, 5.401, 18.269], [1.657, 7.102, 19.536], [8.103, 3.549, 23.874], [5.702, 1.79, 21.865], [1.077, 5.11, 19.646], [0.452, 1.789, 21.863], [3.296, 8.497, 19.036], [8.003, 8.832, 18.653], [6.955, 1.796, 23.449], [6.203, 8.829, 19.778], [0.769, 6.677, 16.93], [8.467, 5.508, 19.509], [10.446, 1.975, 19.685], [8.37, 4.573, 16.104], [4.29, 3.549, 22.351], [6.329, 2.25, 19.772], [2.852, 7.047, 23.872], [5.703, 8.795, 21.864], [2.773, 7.702, 17.146], [9.541, 0.048, 22.345], [6.955, 5.297, 23.449], [3.175, 8.798, 22.057], [0.412, 3.55, 23.816], [4.29, 7.05, 22.348], [5.662, 0.049, 23.82], [0.411, 0.048, 23.819], [1.617, 3.108, 19.322], [8.368, 0.247, 18.372], [5.093, 1.178, 15.31], [9.541, 7.048, 22.345], [10.404, 8.319, 17.591], [9.292, 7.776, 11.893], [0.747, 6.086, 12.19], [5.693, 4.609, 14.15], [7.024, 4.13, 19.926], [6.923, 6.793, 19.934], [3.319, 2.396, 14.408], [7.402, 0.604, 16.634], [9.826, 6.03, 15.673], [7.375, 5.619, 14.811], [0.286, 1.499, 15.906], [7.172, 7.831, 16.431], [0.372, 4.773, 14.058], [3.415, 3.239, 17.827], [9.852, 3.334, 15.409], [10.264, 0.99, 17.905], [5.307, 9.89, 12.874], [2.855, 6.348, 12.943], [4.597, 6.608, 14.599]]}, "structure_after_r2SCAN": {"cell_angstrom": [10.5, 10.5, 29.0], "elements": "O O O O Si O O Si O O O Si O O Si O O Si O O O O O O O O O O Si O Si O Si O O Si O Si O O O O Si O Si O O Si O O Si Si Si O O Si O O O O O Si Si O Si Si O Si Si Si O O O O O O O O O O O Hf Hf O Hf Hf O O O O O O O O O O O O O Hf O Hf O Hf O O O Hf O O O O Hf O O O O O Hf O Hf O Hf Hf Hf Hf Hf Hf Hf Hf O O O Hf Hf O O Hf O O O Hf O Hf O O O Dy O O Dy O O O Dy Ba Dy Dy O O Ba Dy O", "tags": "1011110101001111001100110100100110001000100101010101011100000001010010011121111122212121112221212222221212111222111122121121111121221222222211121111111111111111111", "positions_angstrom": [[1.145, 2.015, 9.652], [8.316, 8.392, 5.304], [2.902, 3.657, 10.741], [0.514, 0.648, 13.797], [2.461, 2.133, 10.608], [8.848, 4.83, 12.041], [6.318, 6.711, 5.126], [5.521, 1.351, 16.142], [1.421, 1.264, 5.379], [6.052, 0.81, 10.34], [6.534, 1.057, 5.804], [5.37, 5.598, 5.817], [1.937, 1.261, 11.9], [4.37, 5.435, 9.566], [8.645, 9.246, 11.402], [10.149, 2.507, 12.064], [9.181, 1.003, 5.446], [1.27, 0.757, 8.676], [7.477, 9.716, 12.36], [7.665, 2.452, 11.581], [0.269, 9.429, 5.58], [5.67, 9.144, 5.612], [4.24, 9.436, 10.088], [3.088, 7.513, 8.744], [2.613, 5.385, 7.42], [5.617, 3.439, 10.342], [7.86, 4.992, 7.982], [8.038, 2.604, 7.162], [4.373, 4.382, 10.751], [3.978, 0.631, 5.58], [2.709, 4.539, 6.036], [9.399, 6.194, 9.882], [2.789, 8.605, 9.939], [3.137, 3.019, 6.333], [5.168, 0.045, 7.878], [8.206, 8.943, 8.204], [1.654, 9.803, 9.465], [0.126, 0.5, 5.963], [1.202, 4.577, 5.444], [2.591, 0.856, 7.749], [7.537, 1.678, 18.894], [9.595, 8.329, 7.626], [6.825, 8.054, 5.887], [4.475, 5.107, 12.166], [2.78, 1.459, 6.248], [3.705, 1.42, 9.892], [8.992, 4.563, 5.642], [9.61, 6.275, 11.486], [10.44, 6.802, 5.652], [5.201, 2.142, 12.575], [10.389, 5.257, 6.124], [0.288, 0.975, 12.252], [3.793, 6.082, 8.261], [9.936, 10.344, 11.46], [9.276, 3.61, 9.753], [6.108, 2.191, 11.246], [3.939, 5.173, 5.148], [8.042, 10.459, 7.639], [7.034, 8.044, 7.516], [0.086, 0.824, 7.575], [4.993, 6.322, 7.218], [9.786, 8.22, 6.01], [7.77, 4.099, 6.632], [8.235, 9.041, 9.812], [9.235, 4.966, 8.851], [4.792, 0.302, 9.429], [6.305, 4.276, 5.974], [5.329, 0.082, 6.255], [8.957, 3.342, 11.31], [7.97, 1.132, 6.527], [10.423, 5.112, 7.759], [2.619, 7.923, 11.387], [4.791, 1.692, 17.612], [4.021, 4.848, 17.716], [4.822, 6.572, 23.586], [4.423, 7.962, 17.88], [3.726, 3.036, 19.879], [1.406, 4.734, 17.53], [3.592, 9.504, 19.895], [3.48, 6.622, 20.036], [7.584, 1.321, 21.823], [0.864, 8.318, 23.212], [3.451, -0.431, 22.113], [1.517, 1.723, 16.199], [8.698, 3.071, 22.113], [4.608, 4.979, 19.548], [4.863, 4.815, 21.63], [8.977, 3.418, 20.003], [3.429, 3.622, 15.6], [1.327, 5.892, 14.964], [7.264, 6.567, 23.638], [2.012, -0.432, 23.636], [2.335, 4.819, 21.824], [0.94, 9.303, 19.06], [-0.429, 6.57, 23.584], [6.96, 5.167, 17.338], [4.822, 3.068, 23.588], [-0.386, 8.317, 21.627], [2.012, 3.068, 23.64], [0.864, 4.818, 23.212], [7.263, -0.432, 23.636], [6.116, 8.317, 23.213], [2.023, 3.859, 13.357], [0.864, 1.316, 23.212], [6.34, 2.681, 15.632], [-0.388, 4.819, 21.626], [8.901, -0.439, 19.961], [-0.662, 8.223, 19.337], [8.868, 6.443, 20.042], [2.335, 1.32, 21.824], [7.586, 8.318, 21.823], [7.584, 4.82, 21.822], [2.983, 5.695, 16.22], [6.041, -0.184, 19.508], [9.42, 4.915, 17.966], [0.816, 6.662, 19.283], [7.263, 3.07, 23.64], [4.862, 1.31, 21.63], [0.225, 4.665, 19.435], [-0.388, 1.31, 21.628], [2.47, 8.071, 18.861], [7.219, 8.358, 18.429], [6.115, 1.317, 23.214], [5.406, 8.352, 19.538], [0.1, 6.293, 16.762], [7.651, 5.048, 19.194], [9.632, 1.526, 19.454], [7.846, 4.207, 15.839], [3.449, 3.07, 22.116], [5.533, 1.778, 19.548], [2.012, 6.568, 23.638], [4.863, 8.316, 21.63], [1.994, 7.327, 16.974], [8.701, -0.431, 22.111], [6.115, 4.818, 23.214], [2.335, 8.318, 21.823], [-0.428, 3.07, 23.582], [3.45, 6.57, 22.113], [4.822, -0.43, 23.586], [-0.429, -0.431, 23.584], [0.787, 2.683, 19.128], [7.567, -0.222, 18.141], [4.432, 0.915, 15.012], [8.701, 6.569, 22.111], [9.615, 7.89, 17.357], [9.099, 7.738, 11.911], [0.516, 5.98, 12.167], [5.054, 4.033, 14.104], [6.224, 3.673, 19.634], [6.122, 6.321, 19.69], [2.556, 1.991, 14.358], [6.592, 0.11, 16.386], [9.266, 5.646, 15.376], [6.799, 5.105, 14.513], [-0.401, 1.103, 15.718], [6.402, 7.367, 16.137], [0.003, 4.462, 13.873], [2.664, 2.866, 17.705], [9.328, 2.96, 15.114], [9.448, 0.582, 17.669], [5.132, 9.916, 12.79], [2.584, 6.119, 12.906], [4.103, 6.211, 14.649]]}, "notes_on_the_results": {"known_limit": "Where our DFT code holds a lanthanide's 4f shell in the core, it uses pslibrary's PAW files with an added f projector. That projector was set by agreement with VASP, so a repeat in VASP isn't wholly independent. "}, "run_times": ["melt and quench of 2 cells with the learned potential PET-MAD, 64 runs (163 atoms): 2,041 to 4,757 s each on 4 vCPUs (AMD EPYC, Intel Xeon).", "r²SCAN relaxation in our DFT code, 128 runs (163 atoms): 119 to 1,450 s each on 16 vCPUs (AMD EPYC, Intel Xeon).", "HSE06 single point in our DFT code, 4 runs (163 atoms): 458 to 1,595 s each on 16 vCPUs (AMD EPYC, Intel Xeon)."]}